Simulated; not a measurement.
{"formula": "Rb3Ce2ScS6", "space_group": "C2/m", "property": "orbital make-up of the electronic states", "method": {"name": "r²SCAN+rVV10, with Löwdin's projections of the states", "program": "our DFT code", "known_error": "In our tests on 61 crystals, our DFT code and VASP agreed within 0.05 eV on a centre and 1 point on a share nine times in ten, but another choice of orbitals often changes a share by 10 to 60% of itself, and typically moves a centre by 0.1 eV, or by 0.3 for an early metal's d and 0.7 for a metal's p."}, "notes": ["Our DFT code projects the states on free atoms' orbitals, made orthogonal by Löwdin's method, and our own script averages over energy, so counts and shares are approximate.", "A shell's centre is the mean energy of the middle 80% of its filled states, over all its element's atoms, and its marks are the means around their 10% and 90% points. Its count includes its share of the bonds, so a formally empty shell has one too.", "Energies are from the valence-band top, and states are counted down to −12 eV, or −17 for Rb 4p, Ce 5d, Sc 3d and S 3p. A shell may have gaps between its marks, so its centre is a mean and needn't be a level. Weight in a distant band can pull a mark far out, and the centre too.", "The shares of the highest filled and the lowest empty state are means over any states that are degenerate with them. Those within 0.3 eV can differ, since a flatter band nearby can outweigh that state.", "The rest of the states lies in shells that aren't named, such as most elements' outer s, or in no orbital, as between the atoms. Most metals' empty p shells aren't projected on, so their neighbours' counts and shares take in part of that weight.", "The d shells of Ce and Sc are wide enough to take in part of the neighbours' states, so their weight in the filled states can be too high.", "These states are calculated without spin–orbit coupling, which would split Ce 4f and Rb 4p.", "The remaining notes are on the crystal's structure and ground state.", "r²SCAN leaves the 4f electron of trivalent Ce at the Fermi level, which can make an insulator a metal. A partly filled 4f shell has several states in r²SCAN, and a calculation can end in one that is up to 0.1 eV per atom above the lowest.", "Beside the open 4f shell of trivalent Ce, Eu or Yb, the gap in r²SCAN+rVV10 usually opens at the 4f levels, and was 4 to 8 times too narrow in our tests on five oxides.", "r²SCAN+rVV10 can choose the wrong magnetic order, or give one to a crystal that really has none."], "caution": "The crystal's structure or ground state is in some doubt; see the notes after the results.", "structure": {"cell": {"a": 7.118, "b": 12.325, "c": 7.953, "beta": 107.4}, "sites": [["Rb", "2a", 0, 0, 0], ["Rb", "4g", 0, 0.33, 0], ["Ce", "4h", 0, 0.1664, 0.5], ["Sc", "2d", 0, 0.5, 0.5], ["S", "4i", 0.2534, 0, 0.6945], ["S", "8j", 0.2203, 0.3442, 0.6932]], "relaxed_in": "r²SCAN+rVV10", "starting_structure": "a calculated one from the Alexandria database"}, "values": {"filled_shells": {"Rb 4p": {"electrons_per_atom": 6.0, "centre_eV": -12.05, "lower_mark_eV": -12.7, "upper_mark_eV": -11.8}, "Ce 5d": {"electrons_per_atom": 1.7, "centre_eV": null, "lower_mark_eV": null, "upper_mark_eV": -2.8}, "Ce 4f": {"electrons_per_atom": 1.2, "centre_eV": -0.35, "lower_mark_eV": -2.6, "upper_mark_eV": 0.0}, "Sc 3d": {"electrons_per_atom": 1.5, "centre_eV": null, "lower_mark_eV": null, "upper_mark_eV": -2.9}, "S 3p": {"electrons_per_atom": 4.9, "centre_eV": -3.21, "lower_mark_eV": -4.2, "upper_mark_eV": -2.3}}, "shares_within_0.3_eV_of_the_valence_band_top_percent": {"Ce 4f": 99}, "shares_within_0.3_eV_of_the_conduction_band_bottom_percent": {"Ce 4f": 31, "Ce 5d": 27, "Sc 3d": 26, "S 3p": 5, "the rest": 12}, "shares_of_the_highest_filled_state_percent": {"Ce 4f": 100}, "shares_of_the_lowest_empty_state_percent": {"Ce 5d": 41, "Sc 3d": 31, "S 3p": 6, "Ce 4f": 2, "the rest": 20}, "other_spins_edge_below_the_valence_band_top_eV": 2.01, "other_spins_edge_above_the_conduction_band_bottom_eV": 0.1, "top_and_bottom_have_opposite_spins": false}, "ground_state": {"method": "r²SCAN+rVV10", "program": "our DFT code", "energy_above_hull_meV_per_atom": 22, "magnetic_order": "ferromagnetic", "kind_of_order_is_decided_in_this_method": false}, "notes_on_the_results": {"notes": ["Part of Ce 5d lies far down, among the s bands, which pull its lower mark down to −13.0 eV, and can pull its centre too, which comes out at −4.66 eV, so neither is given as a value.", "Part of Sc 3d lies far down, among the s bands, which pull its lower mark down to −9.2 eV, and can pull its centre too, which comes out at −3.66 eV, so neither is given as a value.", "The highest energy at which Rb 4p holds most of the states is −11.48 eV, and the next band begins 6.65 eV above that.", "The remaining notes are on the crystal's structure and ground state.", "The magnetic order is undecided, since the lowest states are too close to rank with confidence.", "The gap depends on the order: in r²SCAN+rVV10 and on the same k-points, another state, with opposed spins and no net moment, has a gap that is 0.09 eV wider."]}, "run_times": {"this_property": ["Our DFT code, r²SCAN+rVV10 single point with density of states (12 atoms, 100 k-points, 800-point k-mesh for the density of states, spin-polarised): 2.2 min on 16 vCPUs (Intel Xeon)."]}}